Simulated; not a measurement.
{"formula": "CsVCl3", "space_group": "P6_3/mmc", "property": "infrared spectrum", "method": {"name": "r²SCAN+U+rVV10 (U = 1 eV on V), from the harmonic vibrations at Γ and the Born charges, with those charges from Berry phases, and with the electronic permittivity in HSE06", "program": "dft", "known_error": "In our tests of r²SCAN on 200 measured infrared and Raman lines of 41 crystals, half of the frequencies were within 1.6% and nine in ten within 7%, soft ones worst, but no intensity was compared with a measurement; none of those tests was on a magnet."}, "notes": ["By symmetry, the optical modes are A1g + E1g + 3E2g, seen in Raman spectra alone; 2A2u + 3E1u, seen in infrared spectra alone; and A2g + 2B1g + B1u + 2B2u + 2E2u, seen in neither.", "Only a few kinds of bond are examined in naming a mode's motion, so it may also stretch others.", "The magnetic order has less symmetry than the atoms, and the modes are averaged over its domains, so any splitting that it causes is left out.", "The lines are at their harmonic, transverse frequencies. Stability away from Γ wasn't calculated. Intensities are areas, averaged over directions and for a mole of the formula as it's written. A relative one has the largest as 100, and is null where symmetry forbids the line. Brackets give the direction of the field that is absorbed. Only the main shares of the kinetic energy are given.", "The remaining notes are on the crystal's structure and ground state.", "In our tests on five chlorides and bromides, the gap in r²SCAN with a U was up to 1.5 eV too narrow.", "r²SCAN+U+rVV10 can choose the wrong magnetic order, or give one to a crystal that really has none."], "caution": "Some of these results are doubtful; see the notes after them.", "structure": {"cell": {"a": 7.182, "c": 6.005}, "sites": [["Cs", "2c", "1/3", "2/3", 0.25], ["V", "2a", 0, 0, 0], ["Cl", "6h", 0.8404, 0.6808, 0.25]], "relaxed_in": "r²SCAN+U+rVV10 (U = 1 eV on V)", "starting_structure": "a measured one from the Crystallography Open Database"}, "values": {"infrared_active_lines": 5, "strongest_line_cm-1": 255, "its_intensity_km_per_mol": 184, "total_intensity_km_per_mol": 455, "highest_polar_longitudinal_frequency_cm-1": 324, "lines": [{"frequency_cm-1": 46, "symmetry": "B1g", "relative_intensity": null, "raman_active": false, "kinetic_energy": "Cs 100%"}, {"frequency_cm-1": 55, "symmetry": "A2u (∥ c)", "relative_intensity": 11, "raman_active": false, "kinetic_energy": "Cs 54%, Cl 30%, V 16%"}, {"frequency_cm-1": 56, "symmetry": "E2g", "relative_intensity": null, "raman_active": true, "kinetic_energy": "Cs 96%"}, {"frequency_cm-1": 75, "symmetry": "E1u (⊥ c)", "relative_intensity": 29, "raman_active": false, "kinetic_energy": "Cs 53%, Cl 29%, V 18%"}, {"frequency_cm-1": 77, "symmetry": "A2g", "relative_intensity": null, "raman_active": false, "kinetic_energy": "Cl 100%"}, {"frequency_cm-1": 131, "symmetry": "B1u", "relative_intensity": null, "raman_active": false, "kinetic_energy": "Cl 100%"}, {"frequency_cm-1": 139, "symmetry": "E2u", "relative_intensity": null, "raman_active": false, "kinetic_energy": "Cl 61%, V 39%"}, {"frequency_cm-1": 141, "symmetry": "E2g", "relative_intensity": null, "raman_active": true, "kinetic_energy": "Cl 96%"}, {"frequency_cm-1": 159, "symmetry": "E1u (⊥ c)", "relative_intensity": 8, "raman_active": false, "kinetic_energy": "Cl 91%"}, {"frequency_cm-1": 170, "symmetry": "E1g", "relative_intensity": null, "raman_active": true, "kinetic_energy": "Cl 100%"}, {"frequency_cm-1": 178, "symmetry": "B2u", "relative_intensity": null, "raman_active": false, "kinetic_energy": "Cl 58%, V 42%"}, {"frequency_cm-1": 219, "symmetry": "E2g", "relative_intensity": null, "raman_active": true, "kinetic_energy": "Cl 100%", "motion": "stretches V–Cl"}, {"frequency_cm-1": 220, "symmetry": "B1g", "relative_intensity": null, "raman_active": false, "kinetic_energy": "Cl 100%"}, {"frequency_cm-1": 246, "symmetry": "E2u", "relative_intensity": null, "raman_active": false, "kinetic_energy": "V 61%, Cl 39%", "motion": "stretches V–Cl"}, {"frequency_cm-1": 255, "symmetry": "A2u (∥ c)", "relative_intensity": 100, "raman_active": false, "kinetic_energy": "V 66%, Cl 34%", "motion": "stretches V–Cl"}, {"frequency_cm-1": 264, "symmetry": "A1g", "relative_intensity": null, "raman_active": true, "kinetic_energy": "Cl 100%", "motion": "stretches V–Cl"}, {"frequency_cm-1": 303, "symmetry": "E1u (⊥ c)", "relative_intensity": 100, "raman_active": false, "kinetic_energy": "V 56%, Cl 44%", "motion": "stretches V–Cl"}, {"frequency_cm-1": 311, "symmetry": "B2u", "relative_intensity": null, "raman_active": false, "kinetic_energy": "V 58%, Cl 42%", "motion": "stretches V–Cl"}]}, "ground_state": {"method": "r²SCAN+U+rVV10", "program": "dft", "energy_above_hull_meV_per_atom": 0, "magnetic_order": "antiferromagnetic"}, "notes_on_the_results": {"notes": ["Those differ slightly, which adds to the error of any difference between the runs, and can by itself fail a check.", "The field's k-mesh was a little too coarse. So HSE06's response is corrected by half of the change that PBEsol+U shows from that mesh to a converged one, since HSE06's electronic permittivity changed by about that share in our tests. Uncorrected, the mean electronic permittivity is 2.98. In our tests HSE06's electronic permittivity was 5% below the measured one in MnO, and 7 to 25% below PBEsol+U's in four oxides.", "The second strongest line, at 303 cm⁻¹, is 100% as strong as the strongest, so a small error could make them change places.", "The Born charges, as means over directions and each element's atoms, are 1.40 for Cs, 1.59 for V and −1.00 for Cl. A line's dipole needn't follow from the mean Born charges, since their principal values run from 1.33 to 2.12 for V and from −1.18 to −0.67 for Cl.", "The remaining notes are on the crystal's structure and ground state.", "An estimate puts this formula's other structure higher. It rests on a stored DFT result in the DFT code's r²SCAN+U, shifted by a fit to the scale of the DFT code's r²SCAN+U+rVV10. Only the shift depends on a structure that a learned potential relaxed."]}, "run_times": {"this_property": ["r²SCAN+U+rVV10 finite-difference Γ-point phonons with their ground state (20 atoms, 16 k-points, spin-polarised): 67 s on 16 vCPUs (AMD EPYC).", "r²SCAN+U+rVV10 single point with Berry-phase polarisation, 13 runs (20 atoms, 32 k-points, spin-polarised): 10 to 51 s each on 16 vCPUs, summing to 5.0 min.", "HSE06 single point (20 atoms, 6 k-points, spin-polarised): 10 s on 16 vCPUs (AMD EPYC).", "HSE06 DFPT permittivity and Born charges with their ground state (20 atoms, 6 k-points, spin-polarised): 19 min on 32 vCPUs (Intel Xeon).", "PBEsol+U single point (20 atoms, 16 k-points, spin-polarised): 18 s on 4 vCPUs (AMD EPYC).", "PBEsol+U single point (20 atoms, 72 k-points, spin-polarised): 11 s on 16 vCPUs (Intel Xeon).", "PBEsol+U single point with band energies, 2 runs (20 atoms, 72 k-points, spin-polarised): 15 s (bands at 58 k-points) and 26 s (bands at 29 k-points) on 16 vCPUs.", "PBEsol+U DFPT permittivity and Born charges with their ground state (20 atoms, 6 k-points, spin-polarised): 96 s on 16 vCPUs (Intel Xeon).", "PBEsol+U DFPT permittivity and Born charges with their ground state (20 atoms, 16 k-points, further k-points of its own for the field's response, spin-polarised): 35 s on 16 vCPUs (Intel Xeon).", "Together these used 13 vCPU-hours."]}}